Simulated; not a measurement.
{"property": "binding energies and charge levels of a defect pair", "host": "3C-SiC", "formula": "SiC", "space_group": "F-43m", "defect": "B on a site of C next to a vacancy of C", "symbol": "B_C–v_C", "method": "The defects' values and the gaps are calculated by DFT, and not measured. The main ones are the hybrid HSE06's, with r²SCAN's beside them where those were obtained. The program is the DFT code, a plane-wave PAW code, at 420 eV, with one mean-value k-point in each supercell. In every functional the cell is held at r²SCAN's lattice, and the host's sites and the distances between them are r²SCAN's. At each charge r²SCAN relaxed many starts in the small cell (sites, bonds made or broken, spins and random moves), and the best of those in the main cell. HSE06 then relaxed the best few at the charges that might be stable, with further starts where a carrier might settle on one atom. In the main cell the lowest states' energies add r²SCAN's change from that k-point to a 2×2×2 mesh. Charged cells have Kumagai and Oba's correction (Phys. Rev. B 89, 195205), by our own code, with the static permittivity. Band edges are the perfect crystal's in the same functional, a hybrid's from a coarse mesh plus r²SCAN's change to a fine one, and they aren't shifted to the measured gap. As a check of the size, r²SCAN's lowest structures were relaxed again in the large cell. There is no spin–orbit coupling, dispersion term or vibrational energy. Each run's spin is collinear and fixed. Open shells with no net spin were tried only on dangling bonds in a covalent crystal, or where some moments had turned over by themselves. Holes on separate anions were mostly tried only with parallel spins, so their net spin is undecided.", "known_error": "Against 60 measured levels of pairs, most of them in Si and none a deep one in an oxide, this method's HSE06 missed by 0.09 eV on average and by at most 0.42, so close levels or spins may be in the wrong order, and 14 of the 60 came out metastable or at or beyond a band's edge. Against 18 measured binding energies HSE06 missed by 0.21 eV on average and by at most 0.74, nearly always binding too strongly. Other functionals' values weren't checked against measurements. Levels in wide-gap oxides and nitrides are probably less sure, since they move with the share of exact exchange. The large cell moved about 95% of r²SCAN's levels and bindings by 0.09 eV or less, though it tends to move a layered host's further. Searching 61 defects again, with three times the random moves, found a lower state in HSE06 for 5 of them, by 0.2 to 0.5 eV, and at 7 of 183 stable charges.", "definitions": "The two parts are nearest neighbours of their kinds of site, and an interstitial lies beside its partner or on an atom beside it. A binding energy is the separate parts' energy less the pair's, so it's positive where they attract. At a fixed charge the parts share it in the cheapest way that their counted states allow, which may leave a hole (h⁺) or an electron (e⁻) to the crystal. At a given Fermi level each has its own stable charge, and electrons come and go at that level. A neutral defect is the lowest of its neutral state and its charged ones with their carriers given to the crystal, at the band's edge or self-trapped. Each charge has the lowest sites, shape and spin that were found for it, so a level may join states on unlike sites. Levels are thermodynamic. Stable charges, structures and unlabelled values are HSE06's. A level at or just beyond an edge is of a localised state, and may lie inside the real gap, above all where HSE06's is too narrow. Another functional's values are for the same charges, from its own valence band, and may lie outside its own gap. They're left out where no such state was obtained in it, or its lowest isn't counted. A state isn't counted if a carrier has over 30% of its weight spread on the far half of the atoms, so shallow, hydrogen-like levels are missing, and such a donor or acceptor shows as charged across the gap. Nor is one in which the host breaks down at an extreme charge, by joining its anions with more holes than the parts bring or by further atoms leaving their sites, though most that have a milder charge's shape do count, as do most pairs with v_O at +2. Such states weren't searched in full. A state's energy is its cell's less the perfect cell's, with its electrons exchanged at the valence band's top and no reservoir for its atoms. Its nearest atoms are in Å from its middle. An atom's moment is the spin in its share of the cell, which can be a neighbour's dangling bond's. A small v is a vacancy.", "notes_with_values_in_HSE06_unless_they_name_another_method": [], "band_gap_eV": {"HSE06": 2.23, "r2SCAN": 1.71}, "binding_energies": {"at_fixed_charge": [{"reaction": "B_C(-1) + v_C(+2) → B_C–v_C(+1)", "binding_eV": {"HSE06": 1.15, "r2SCAN": 1.13, "r2SCAN_in_the_large_cell": 1.14}}, {"reaction": "B_C(-1) + v_C(+1) → B_C–v_C(0)", "binding_eV": {"HSE06": 0.87, "r2SCAN": 0.85, "r2SCAN_in_the_large_cell": 0.86}}, {"reaction": "B_C(-1) + v_C(0) → B_C–v_C(-1)", "binding_eV": {"HSE06": 0.64, "r2SCAN": 0.61, "r2SCAN_in_the_large_cell": 0.61}}], "by_fermi_level_in_HSE06": [{"fermi_level": "the valence band's top", "reaction": "B_C(+1) + v_C(+2) + 2 e⁻ → B_C–v_C(+1)", "binding_eV": {"HSE06": 0.31}}, {"fermi_level": "mid-gap", "reaction": "B_C(-1) + v_C(+2) → B_C–v_C(+1)", "binding_eV": {"HSE06": 1.15}}, {"fermi_level": "the conduction band's bottom", "reaction": "B_C(-1) + v_C(0) → B_C–v_C(-1)", "binding_eV": {"HSE06": 0.64}}], "between_neutral_defects_in_HSE06": {"binding_eV": {"HSE06": 2.02}, "with_their_carriers_in_the_crystal": []}, "further_apart_in_r2SCAN": {"charge": -1, "about": "Some pairings beyond nearest neighbours, on the nearest pair's kinds of site, each relaxed once at its spin, with no search. A negative energy means that it's bound more strongly.", "pairings": [{"sites_apart_Å": 4.36, "energy_above_the_nearest_pair_eV": {"r2SCAN": 0.6}}]}}, "stable_charges_in_HSE06": [1, 0, -1], "charge_transition_levels": [{"transition": "(+1/0)", "above_valence_band_eV": {"HSE06": 2.03, "r2SCAN": 1.59, "r2SCAN_in_the_large_cell": 1.57}, "below_conduction_band_in_HSE06_eV": 0.2}, {"transition": "(0/-1)", "above_valence_band_eV": {"HSE06": 2.05, "r2SCAN": 1.76, "r2SCAN_in_the_large_cell": 1.75}, "below_conduction_band_in_HSE06_eV": 0.17}], "parts_alone": {"B_C": {"stable_charges_in_HSE06": [1, 0, -1], "charge_transition_levels": [{"transition": "(+1/0)", "above_valence_band_eV": {"HSE06": 0.17, "r2SCAN": -0.01, "r2SCAN_in_the_large_cell": 0.03}, "below_conduction_band_in_HSE06_eV": 2.06}, {"transition": "(0/-1)", "above_valence_band_eV": {"HSE06": 0.67, "r2SCAN": 0.41, "r2SCAN_in_the_large_cell": 0.43}, "below_conduction_band_in_HSE06_eV": 1.56}]}, "v_C": {"stable_charges_in_HSE06": [2, 1, 0], "charge_transition_levels": [{"transition": "(+2/+1)", "above_valence_band_eV": {"HSE06": 1.75, "r2SCAN": 1.3, "r2SCAN_in_the_large_cell": 1.29}, "below_conduction_band_in_HSE06_eV": 0.47}, {"transition": "(+1/0)", "above_valence_band_eV": {"HSE06": 1.82, "r2SCAN": 1.52, "r2SCAN_in_the_large_cell": 1.5}, "below_conduction_band_in_HSE06_eV": 0.41}]}}, "states": [{"method": "HSE06, with r²SCAN's change to the finer mesh in its energy", "charge": 3, "stable_for_fermi_levels_eV": null, "net_spin_μB": 2, "structure": "One B lies on a 4-fold site of C, with 4 Si at 1.92 to 2.07 Å. A 4-fold site of C is empty, 2.97 Å from the B. Its largest moments, in μB, are 0.59 on B.", "energy_eV": {"HSE06": 350.118}, "of_which_Kumagai_Oba_correction_eV": 1.068}, {"method": "HSE06, with r²SCAN's change to the finer mesh in its energy", "charge": 2, "stable_for_fermi_levels_eV": null, "net_spin_μB": 1, "structure": "One B lies on a 4-fold site of C, with 4 Si at 1.90 to 2.02 Å. A 4-fold site of C is empty, 3.04 Å from the B. Its largest moments, in μB, are 0.33 on B and 0.11 on Si.", "energy_eV": {"HSE06": 349.552}, "of_which_Kumagai_Oba_correction_eV": 0.466}, {"method": "HSE06, with r²SCAN's change to the finer mesh in its energy", "charge": 1, "stable_for_fermi_levels_eV": [0.0, 2.03], "net_spin_μB": 0, "structure": "One B lies on a 4-fold site of C, with 4 Si at 1.87 to 1.96 Å. A 4-fold site of C is empty, 3.05 Å from the B.", "energy_eV": {"HSE06": 349.422}, "of_which_Kumagai_Oba_correction_eV": 0.095, "nearest_atoms": ["B 1.08 -0.02 -1.08", "Si 0.11 1.25 -0.11", "Si 2.23 -1.09 0.01", "Si -0.01 -1.09 -2.23", "Si 2.20 1.14 -2.20", "Si -2.21 1.15 2.21", "Si 0.07 -1.15 2.23", "Si -2.23 -1.15 -0.07"]}, {"method": "HSE06, with r²SCAN's change to the finer mesh in its energy", "charge": 0, "stable_for_fermi_levels_eV": [2.03, 2.05], "net_spin_μB": 1, "structure": "One B lies on a 4-fold site of C, with 4 Si at 1.92 to 1.97 Å. A 4-fold site of C is empty, 2.97 Å from the B. Its largest moments, in μB, are 0.17 on Si, 0.17 on Si, 0.13 on Si and 0.12 on Si.", "energy_eV": {"HSE06": 351.45}, "of_which_Kumagai_Oba_correction_eV": 0, "nearest_atoms": ["B -1.05 0.00 -1.05", "Si 2.10 -1.19 2.11", "Si -0.02 1.19 2.10", "Si -2.23 1.11 -0.01", "Si -0.02 -1.24 -0.01", "Si -0.01 1.11 -2.23", "Si 2.11 1.20 -0.02", "Si -2.19 -1.12 -2.20"]}, {"method": "HSE06, with r²SCAN's change to the finer mesh in its energy", "charge": -1, "stable_for_fermi_levels_eV": [2.05, 2.23], "net_spin_μB": 0, "structure": "One B lies on a 4-fold site of C, with 4 Si at 1.93 to 1.99 Å. A 4-fold site of C is empty, 2.89 Å from the B.", "energy_eV": {"HSE06": 353.504}, "of_which_Kumagai_Oba_correction_eV": 0.187, "nearest_atoms": ["B -1.02 -0.01 -1.02", "Si 0.08 -1.25 0.08", "Si 0.05 1.25 1.96", "Si 1.98 -1.23 1.98", "Si 1.97 1.25 0.05", "Si -2.23 1.12 -0.03", "Si -0.03 1.12 -2.23", "Si -2.19 -1.10 -2.19"]}], "search": {"charges_tried": [-3, -2, -1, 0, 1, 2, 3, 4, 5], "r2SCAN_relaxations_in_the_small_cell": 390, "r2SCAN_relaxations_in_the_main_cell": 60, "HSE06_relaxations": 6}, "host_crystal": {"lattice": "relaxed in r²SCAN", "primitive_cell_Å": ["2.1781 -2.1781 0.0000", "-2.1781 0.0000 -2.1781", "2.1781 2.1781 0.0000"], "atoms_Å": ["Si 0.0000 0.0000 0.0000", "C 1.0891 -1.0891 -1.0891"], "static_permittivity_in_r2SCAN_xx_yy_zz": [9.8, 9.8, 9.8], "supercells": {"small": {"atoms": 90, "nearest_image_Å": 10.2}, "main": {"atoms": 216, "nearest_image_Å": 13.1, "matrix": [[-3, 0, 3], [-3, 0, -3], [-3, -6, -3]], "k_point": [0.23, -0.23, -0.25]}, "large": {"atoms": 512, "nearest_image_Å": 17.4}}}, "run_times": ["search of many r²SCAN relaxations, four at a time, in the small cell, 14 runs (89 to 90 atoms): 336 to 1,043 s each on 16 vCPUs (AMD EPYC).", "r²SCAN relaxation, in the main cell, 62 runs: 44 to 1,075 s each on 8 vCPUs (AMD EPYC, Intel Xeon).", "HSE06 band edges, in the primitive cell (2 atoms): 6 s on 32 vCPUs (AMD EPYC).", "r²SCAN band edges, in the primitive cell, 2 runs (2 atoms): 4 to 17 s each on 32 vCPUs (AMD EPYC).", "HSE06 relaxation, in the main cell, 7 runs: 5 to 15 s each on one H100.", "r²SCAN single point, in the main cell on 2×2×2 k-points, 17 runs: 40 to 160 s each on 16 vCPUs (AMD EPYC).", "r²SCAN single point, in the main cell, 6 runs: 29 to 91 s each on 8 vCPUs (AMD EPYC).", "r²SCAN relaxation, in the large cell, 5 runs: 5 to 10 s each on one H100."]}